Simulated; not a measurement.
{"formula": "InSb3S6", "space_group": "Cmc2_1", "property": "refractive index and optical absorption", "method": {"name": "r²SCAN+rVV10 by independent particles, moved to HSE06's gap, without excitons, local fields, phonons or spin–orbit coupling", "program": "dft", "known_error": "In our tests on 54 crystals with direct gaps over 1.2 eV, it missed the refractive index measured below the gap by 3% on average, while Abbe numbers were about a quarter too high, and absorption near the edge was often only half the measured."}, "notes": ["Local fields would lower the index and the absorption most for light polarised perpendicular to its layers. In our tests on four layered semiconductors, that index less the one within the layers was 0.2 to 0.6 too high, so a large birefringence may be half the real one, and a small one many times too small or of the wrong sign. If p, d or f levels of Sb form a band edge, spin–orbit coupling mixes them, which can brighten a weak or forbidden transition, though not one that parity forbids, and can shrink the spread between polarisations.", "The onsets share the error of HSE06's gap. In our tests on 150 semiconductors to which it gave 1 to 4 eV, HSE06 missed the measured gap by 0.3 eV on average, and was up to about 1 eV too narrow in ionic ones.", "Coordinates of k are in the reciprocal axes of the conventional cell.", "The remaining notes are on the crystal's structure and ground state.", "The gap in r²SCAN+rVV10 is typically 20 to 30% too narrow, by our tests."], "caution": "Some of these results are doubtful; see the notes after them.", "values": {"refractive_index_at_long_wavelengths": 3.01, "electronic_permittivity": 9.06, "refractive_index_at_589_nm": 3.66, "refractive_index_at_589_nm_by_polarisation": {"along a": 3.82, "along b": 3.42, "along c": 3.74}, "birefringence_at_long_wavelengths": 0.22, "birefringence_at_589_nm": 0.398, "abbe_number": null, "onset_of_direct_absorption_at_1_per_μm_eV": 2.05, "onset_above_band_gap_eV": 0.04, "onset_of_direct_absorption_at_10_per_μm_eV": 2.43, "direct_absorption_at_589_nm_per_μm": 1.9, "efficiency_of_an_ideal_solar_cell_0.5_μm_thick_by_direct_absorption_percent": 20.9}, "structure": {"cell": {"a": 11.23, "b": 13.914, "c": 6.685}, "sites": [["In", "4a", 0, 0.2191, 0], ["Sb", "4a", 0, 0.3862, 0.4744], ["Sb", "8b", 0.1842, 0.1175, 0.3805], ["S", "4a", 0, 0.0547, 0.1574], ["S", "4a", 0, 0.2243, 0.6381], ["S", "8b", 0.1585, 0.4633, 0.6874], ["S", "8b", 0.1765, 0.2737, 0.1922]], "relaxed_in": "r²SCAN+rVV10", "starting_structure": "a calculated one from the Alexandria database"}, "ground_state": {"method": "r²SCAN+rVV10", "program": "dft", "energy_above_hull_meV_per_atom": 107, "magnetic_order": "none"}, "notes_on_the_results": {"notes": ["Every transition is moved up by 0.41 eV, which makes the least direct gap 2.03 eV, as in HSE06. That is also its band gap, to within 0.02 eV.", "The transition across r²SCAN+rVV10's least direct gap, at a point near k = (0, 0.77, 0), is weak: its Kane energy 2|p|²/m is 0.89 eV, as a mean over polarisations (0.00 along a, 0.01 along b and 2.7 along c). The first transition at that point whose mean Kane energy is 1 eV or more lies 0.76 eV higher.", "Some polarisation reaches 1 per μm at 2.03 eV, and at 2.20 eV all of them do, a spread of 0.17 eV. By axis, it is first reached at 2.15 eV along a, 2.20 eV along b and 2.03 eV along c.", "Up to 9 eV, the mean ε₂, smoothed, has a peak of 13 at 4.0 eV.", "Light of 589 nm lies above the direct gap, so the index there is the real part of a complex one, which we haven't tested and which can change fast with the wavelength. The mean index rises by 0.6612 from 656 to 486 nm, for an Abbe number of 4.0, which doesn't count, since the crystal absorbs at or near those wavelengths.", "Sunlight (AM1.5G) offers 14.3 mA/cm² above the band gap of 2.01 eV, of which a film 500 nm thick on a mirror, with no reflection at its front, absorbs 13.3. With only the radiative loss of a perfect absorber with that gap, a film's efficiency would be 20.9%.", "Spin–orbit coupling, which is left out, narrows the band gap by 0.10 eV, but hardly changes the least direct one."]}, "run_times": {"this_property": ["HSE06 single point with band energies (20 atoms, 16 k-points, bands at 3 k-points): 75 s on 16 vCPUs (Intel Xeon).", "r²SCAN+rVV10 single point with independent-particle optics, 2 runs (20 atoms, 48 k-points): 76 s (1 k-point for the optics, 36 empty bands) and 11 min (94 empty bands) on 4 vCPUs.", "Together these used 68 vCPU-minutes."]}}